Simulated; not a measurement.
{"material": "amorphous Si₂₉Se₄₀Te₃₁", "nominal_atomic_percent": {"Se": 40.0, "Si": 29.0, "Te": 31.0}, "how_its_cells_were_made": "A learned potential (a NEP) cooled 6 melts of about 100 atoms (starting temperature 1200 K) at 0.7 K/ps, under 0.3 GPa, and another, PET-MAD, annealed them. VASP, in r²SCAN+rVV10 without spin, then relaxed each glass's atoms and volume at 0 K. The melts were cooled under a load, which was chosen to bring six trial glasses near their measured densities. So fast a quench leaves more disorder than a real glass has, and the composition may really crystallise or unmix.", "cell": "Number 4 of 6. One cell's values scatter about the glass's.", "atoms_in_the_cell": {"Se": 40, "Si": 29, "Te": 31}, "structure": {"method": "A learned potential's quench, last relaxed in r²SCAN+rVV10 by our DFT code.", "cubic_cell_side_angstrom": 15.335, "positions_angstrom": {"Se": [[1.71, 1.92, 13.4], [11.73, 1.62, 9.69], [4.33, 12.49, 0.26], [2.14, 3.93, 1.28], [9.74, 5.23, 1.2], [3.32, 10.28, 8.89], [5.33, 6.11, 5.51], [12.31, 10.09, 5.95], [0.25, 3.66, 7.6], [11.12, 8.06, 14.55], [6.96, 0.73, 4.27], [12.05, 13.43, 5.32], [10.35, 0.27, 3.0], [13.57, 14.18, 1.69], [9.56, 9.41, 11.3], [10.57, 14.57, 14.94], [13.54, 6.84, 6.4], [0.47, 13.52, 4.64], [3.88, 4.66, 13.54], [10.08, 7.83, 7.86], [8.01, 6.75, 13.53], [6.18, 14.12, 7.51], [9.03, 11.49, 14.33], [8.68, 12.82, 5.04], [10.8, 11.9, 2.26], [9.57, 0.43, 7.16], [1.75, 11.55, 12.94], [0.68, 4.77, 11.21], [1.01, 8.49, 10.86], [5.5, 10.83, 12.39], [12.96, 0.55, 12.87], [8.54, 4.24, 4.64], [12.94, 8.96, 9.55], [13.89, 0.68, 6.84], [5.01, 7.93, 14.74], [1.22, 8.1, 14.44], [10.95, 6.18, 11.21], [0.96, 11.17, 1.63], [10.05, 4.15, 7.93], [7.46, 13.62, 1.6]], "Si": [[4.4, 8.85, 12.73], [9.45, 12.94, 0.71], [10.88, 8.1, 9.98], [9.93, 7.61, 12.67], [9.69, 2.06, 8.78], [3.2, 10.77, 1.26], [0.61, 1.4, 7.61], [1.8, 2.18, 2.75], [3.17, 2.93, 14.85], [7.09, 5.91, 4.05], [3.06, 8.6, 0.37], [10.58, 12.9, 13.36], [11.8, 13.81, 3.07], [14.15, 13.87, 6.11], [2.08, 9.29, 12.7], [3.91, 12.18, 13.36], [6.5, 12.66, 5.75], [13.97, 8.72, 5.15], [12.24, 8.4, 7.45], [1.71, 4.49, 9.17], [7.38, 0.49, 6.53], [8.41, 14.48, 3.49], [2.46, 3.62, 12.07], [9.2, 7.17, 0.12], [15.19, 15.05, 3.04], [0.81, 9.3, 2.96], [11.01, 0.68, 11.65], [8.05, 4.29, 6.85], [2.93, 8.14, 9.65]], "Te": [[6.83, 6.39, 7.54], [12.84, 11.8, 13.33], [3.93, 14.41, 12.2], [0.96, 9.67, 5.43], [13.88, 13.8, 11.71], [1.49, 13.43, 8.78], [0.78, 0.47, 9.96], [6.31, 2.55, 7.49], [4.33, 10.37, 3.51], [2.61, 7.5, 2.57], [8.66, 7.92, 3.96], [6.66, 10.26, 6.49], [4.84, 7.15, 10.95], [14.78, 2.13, 3.61], [7.9, 8.84, 1.53], [3.36, 2.78, 4.66], [4.66, 13.09, 4.1], [2.73, 0.71, 6.36], [13.82, 8.41, 2.67], [5.02, 1.44, 0.41], [5.75, 5.29, 2.03], [9.88, 13.81, 11.12], [14.46, 12.24, 8.02], [7.67, 3.78, 0.72], [2.24, 6.57, 7.82], [1.97, 15.23, 1.69], [9.46, 2.34, 12.73], [6.0, 0.45, 13.34], [5.83, 10.63, 9.05], [3.69, 3.12, 9.93], [7.79, 2.15, 10.47]]}}, "density": {"method": "The volume that VASP's r²SCAN+rVV10 gave after the learned potential's quench.", "known_error": "It was about 4% under the measured density in 32 chalcogenide glasses and films.", "g_per_cm3": 3.65}, "thermal_conductivity": {"method": "Calculated by the harmonic theory of Allen and Feldman, in r²SCAN+rVV10 without spin, by our plane-wave PAW DFT code. That relaxed the cell's atoms again at its volume, to 0.003 eV/Å, and found its force constants by perturbation theory, at 300 eV and Γ. They were interpolated to 4×4×4 wavevectors, with the long-ranged forces of the Born charges. A mode's diffusivity sums its couplings to the others by the heat flux, and we gave that sum's delta function a Gaussian's standard deviation of 0.42 meV, which is four spacings of the lower half of the modes. The modes have Bose–Einstein statistics, and the structure is frozen at every temperature. Anharmonicity, the long free paths of sound waves, any electrons' heat and a film's interfaces are left out.", "known_error": "It usually reads low, and it failed its check on changes. For about 35 chalcogenide glasses and films at room temperature, it gave a median of about 0.75 of the measured value, and 0.6 to 1.15 for eight in ten. Most bulk selenides read about 0.7, as did Ge₂Sb₂Te₅, the best-measured film, while one laboratory's films and two Te-rich glasses mostly read high. It followed the changes among bulk Ge–Ga–Se glasses, but among like tellurides it did worse than assuming none. Other temperatures are unchecked, and many such glasses soften or crystallise below 600 K.", "at_300_k_w_per_m_k": 0.117, "along_x_y_and_z_at_300_k_w_per_m_k": [0.0795, 0.0878, 0.184], "by_temperature_w_per_m_k": {"100 K": 0.0992, "150 K": 0.107, "200 K": 0.112, "250 K": 0.115, "300 K": 0.117, "400 K": 0.119, "500 K": 0.12, "600 K": 0.121}}, "dielectric_response": {"method": "Perturbation theory in r²SCAN+rVV10 by our DFT code, on one shifted k-point, with the ions' part from the harmonic modes at Γ. One soft mode can dominate that part in a cell.", "known_error": "These weren't checked against measurements, and defect levels in a quenched cell's gap can inflate them. In 99 chalcogenide cells the electronic constant was a median 6% above that of a method in VASP, and the static one 9%.", "electronic_dielectric_constant": 5.27, "static_dielectric_constant": 6.65, "mean_born_charges_e": {"Se": -1.21, "Si": 2.07, "Te": -0.38}}, "run_times": ["r²SCAN+rVV10 relaxation, perturbation theory with a field and Allen–Feldman sums in our DFT code (100 atoms): 2,376 s on 16 vCPUs (AMD EPYC)."]}